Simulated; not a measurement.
{"formula": "As2SeS2", "space_group": "P2_1/c", "property": "effective masses", "method": {"name": "r²SCAN+rVV10 without spin–orbit coupling or phonons, as the bare bands' conductivity masses, averaged over each edge's carriers at 300 K", "program": "The DFT code and BoltzTraP2 26.3.1", "known_error": "In our tests against HSE06 with spin–orbit coupling, r²SCAN's mean masses were 8% off for the electrons of 12 semiconductors and 13% off for the holes of nine, which were mostly too light."}, "notes": ["The layers lie in the bc plane.", "A carrier's mass is the harmonic mean over directions.", "The distance to the next band is the least at one k-point, among the states within 0.1 eV of the edge.", "Coordinates of k are in the reciprocal axes of the conventional cell.", "The remaining notes are on the crystal's structure and ground state.", "The gap in r²SCAN+rVV10 is typically 20 to 30% too narrow, by our tests."], "caution": "The crystal's structure or ground state is in some doubt; see the notes after the results.", "structure": {"cell": {"a": 4.483, "b": 9.459, "c": 11.922, "beta": 107.48}, "sites": [["As", "4e", 0.053, 0.1288, 0.2786], ["As", "4e", 0.288, 0.673, 0.9832], ["Se", "4e", 0.1803, 0.0825, 0.6633], ["S", "4e", 0.0603, 0.7044, 0.5987], ["S", "4e", 0.3688, 0.6313, 0.3831]], "relaxed_in": "r²SCAN+rVV10", "starting_structure": "a calculated one from the Materials Project"}, "values": {"electron_mass_mₑ": 0.58, "electron_masses_by_direction_mₑ": {"at 12° from the normal to the bc plane": 0.3, "at 12° from c": 1.1, "along b": 1.2}, "electron_mass_within_layers_mₑ": 1.1, "electron_density_of_states_mass_mₑ": 0.72, "effective_density_of_conduction_states_at_300_K_per_cm3": 1.5e+19, "conduction_bottom_at": "Γ", "distance_to_the_next_conduction_band_eV": 0.44, "hole_mass_mₑ": 0.81, "hole_masses_by_direction_mₑ": {"at 4° from c": 0.49, "along b": 1.1, "at 4° from the normal to the bc plane": 1.4}, "hole_mass_within_layers_mₑ": 0.67, "hole_density_of_states_mass_mₑ": 1.1, "effective_density_of_valence_states_at_300_K_per_cm3": 2.8e+19, "valence_top_at": "zone-boundary point k = (0.5, 0, 0)", "distance_to_the_next_valence_band_eV": 0.14}, "ground_state": {"method": "r²SCAN+rVV10", "program": "dft", "energy_above_hull_meV_per_atom": 20, "magnetic_order": "none"}, "notes_on_the_results": {"notes": ["The remaining notes are on the crystal's structure and ground state.", "The crystal's relaxation moved far from the starting structure.", "The crystal lies 20 meV per atom above another structure of this formula, one from our own calculations in space group P2_1/c too but with its atoms arranged differently."]}, "run_times": {"this_property": ["r²SCAN+rVV10 single point with band energies, 6 runs (20 atoms, 20 k-points): from 13 s (bands at 44 k-points) to 45 s (bands at 320 k-points) on 16 vCPUs (AMD EPYC), summing to 2.9 min.", "BoltzTraP2, band interpolation and Boltzmann transport (20 atoms, 6 bands, 797 irreducible k-points): 18 s on 4 vCPUs (Intel Xeon).", "Together these used 47 vCPU-minutes."]}}